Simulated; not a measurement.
{"series": "The ions of V(SH)ₙ, in the gas", "what_changes": "the number of SH ligands, n", "about": "These values are gathered from the members' own records, and the series may have further members that aren't given here. A pair of members is compared in the methods that have both. The methods disagree on it if two put it in opposite orders, each by more than any stated margin, and it's otherwise too close to tell if one is within that margin. Signs are counted likewise. A percentage is null where the mean size is within the margin. Agreement between methods doesn't show that they're right.", "quantities": [{"quantity": "the vertical ionisation energy, in eV", "methods_and_checks": ["Single points in PySCF, in a triple-zeta basis with diffuse functions (quadruple zeta for CCSD(T)), on ωB97X-D3(BJ) structures, with a shared spin–orbit shift and, unless the value is vertical, zero-point energy. A member may never have been made. The check that follows covers only the members that are marked as within it. On 24 measured vertical ionisation energies of transition metals' compounds (d⁰ and d¹⁰ halides and oxides, metallocenes and two carbonyls), ωB97M-V is off by a mean of 0.22 eV (2.3%), which passes the limit of 5% that was set beforehand, as do its trends."], "members": [{"member": "V(SH)", "ωB97M-V": 7.04, "PBE0-D3(BJ)": 7.14, "r²SCAN-D4": 7.15, "B2GP-PLYP-D3(BJ)": 6.92, "CCSD(T)": 7.03}, {"member": "V(SH)2", "note": "In ωB97M-V, V(SH)2⁺ at the neutral's structure is a mixture of spins (⟨S²⟩ is 2.26, against 2.00 for a pure triplet), and no energy is corrected for that.", "ωB97M-V": 8.71, "PBE0-D3(BJ)": 8.54, "r²SCAN-D4": 8.39, "B2GP-PLYP-D3(BJ)": 8.75, "CCSD(T)": 8.76}, {"member": "V(SH)3", "note": "In ωB97M-V, V(SH)3⁺ at the neutral's structure is a mixture of spins (⟨S²⟩ is 1.00, against 0.75 for a pure doublet), and no energy is corrected for that.", "ωB97M-V": 8.86, "PBE0-D3(BJ)": 8.66, "r²SCAN-D4": 8.35, "B2GP-PLYP-D3(BJ)": 9.04, "CCSD(T)": 8.75}, {"member": "V(SH)4", "note": "ωB97M-V is 0.53 eV from CCSD(T) for this value, so the main value is unsure. CCSD(T) is unsure, since its triples move it by 0.76 eV for this value.", "ωB97M-V": 8.73, "PBE0-D3(BJ)": 8.56, "r²SCAN-D4": 8.16, "B2GP-PLYP-D3(BJ)": 7.61, "CCSD(T)": 8.21}], "agreement": {"margin": 0.05, "all methods": {"on_each_member's_sign": {"agree": 4, "disagree": 0}, "on_each_pair's_order": {"agree": 4, "disagree": 0, "too_close_to_tell": 2}}, "PBE0-D3(BJ) against ωB97M-V": {"on_each_member's_sign": {"agree": 4, "disagree": 0}, "on_each_pair's_order": {"agree": 5, "disagree": 0, "too_close_to_tell": 1}, "mean_difference": -0.11, "mean_absolute_difference_as_percent_of_the_mean_size": 1.9, "mean_absolute_difference_in_changes_between_members_as_percent_of_their_mean_size": 16.4}, "r²SCAN-D4 against ωB97M-V": {"on_each_member's_sign": {"agree": 4, "disagree": 0}, "on_each_pair's_order": {"agree": 4, "disagree": 0, "too_close_to_tell": 2}, "mean_difference": -0.323, "mean_absolute_difference_as_percent_of_the_mean_size": 4.5, "mean_absolute_difference_in_changes_between_members_as_percent_of_their_mean_size": 40.7}, "B2GP-PLYP-D3(BJ) against ωB97M-V": {"on_each_member's_sign": {"agree": 4, "disagree": 0}, "on_each_pair's_order": {"agree": 5, "disagree": 0, "too_close_to_tell": 1}, "mean_difference": -0.255, "mean_absolute_difference_as_percent_of_the_mean_size": 4.4, "mean_absolute_difference_in_changes_between_members_as_percent_of_their_mean_size": 74.1}, "CCSD(T) against ωB97M-V": {"on_each_member's_sign": {"agree": 4, "disagree": 0}, "on_each_pair's_order": {"agree": 4, "disagree": 0, "too_close_to_tell": 2}, "mean_difference": -0.147, "mean_absolute_difference_as_percent_of_the_mean_size": 2.1, "mean_absolute_difference_in_changes_between_members_as_percent_of_their_mean_size": 33.0}}}, {"quantity": "the adiabatic ionisation energy, in eV", "methods_and_checks": ["Single points in PySCF, in a triple-zeta basis with diffuse functions (quadruple zeta for CCSD(T)), on ωB97X-D3(BJ) structures, with a shared spin–orbit shift and, unless the value is vertical, zero-point energy. A member may never have been made. Each ion has the lowest form that any start reached. Other isomers weren't searched for, and may lie lower. The check that follows covers only the members that are marked as within it. On 23 measured adiabatic ionisation energies of transition metals' compounds (small oxides, carbonyls, Cp compounds and three monofluorides), ωB97M-V is off by a mean of 0.22 eV (2.9%), which passes the limit of 5% that was set beforehand, as do its trends."], "members": [{"member": "V(SH)", "ωB97M-V": 7.0, "PBE0-D3(BJ)": 7.1, "r²SCAN-D4": 7.12, "B2GP-PLYP-D3(BJ)": 6.9, "CCSD(T)": 6.99}, {"member": "V(SH)2", "note": "In the reference determinant of B2GP-PLYP-D3(BJ), V(SH)2⁺ is a mixture of spins (⟨S²⟩ is 2.29, against 2.00 for a pure triplet), which makes B2GP-PLYP-D3(BJ) less sure.", "ωB97M-V": 8.11, "PBE0-D3(BJ)": 7.95, "r²SCAN-D4": 7.76, "B2GP-PLYP-D3(BJ)": 8.05, "CCSD(T)": 8.0}, {"member": "V(SH)3", "note": "ωB97M-V is 0.42 eV from CCSD(T) for this value, so the main value is unsure. CCSD(T) is unsure, since its triples move it by 0.72 eV for this value. Its own record has more doubts.", "ωB97M-V": 8.43, "PBE0-D3(BJ)": 8.26, "r²SCAN-D4": 7.94, "B2GP-PLYP-D3(BJ)": 8.07, "CCSD(T)": 8.01}, {"member": "V(SH)4", "note": "ωB97M-V is 0.52 eV from CCSD(T) for this value, so the main value is unsure. CCSD(T) is unsure, since its triples move it by 0.76 eV for this value.", "ωB97M-V": 8.41, "PBE0-D3(BJ)": 8.26, "r²SCAN-D4": 7.92, "B2GP-PLYP-D3(BJ)": 7.37, "CCSD(T)": 7.89}], "agreement": {"margin": 0.05, "all methods": {"on_each_member's_sign": {"agree": 4, "disagree": 0}, "on_each_pair's_order": {"agree": 3, "disagree": 1, "too_close_to_tell": 2}}, "PBE0-D3(BJ) against ωB97M-V": {"on_each_member's_sign": {"agree": 4, "disagree": 0}, "on_each_pair's_order": {"agree": 5, "disagree": 0, "too_close_to_tell": 1}, "mean_difference": -0.095, "mean_absolute_difference_as_percent_of_the_mean_size": 1.8, "mean_absolute_difference_in_changes_between_members_as_percent_of_their_mean_size": 17.9}, "r²SCAN-D4 against ωB97M-V": {"on_each_member's_sign": {"agree": 4, "disagree": 0}, "on_each_pair's_order": {"agree": 5, "disagree": 0, "too_close_to_tell": 1}, "mean_difference": -0.302, "mean_absolute_difference_as_percent_of_the_mean_size": 4.5, "mean_absolute_difference_in_changes_between_members_as_percent_of_their_mean_size": 42.9}, "B2GP-PLYP-D3(BJ) against ωB97M-V": {"on_each_member's_sign": {"agree": 4, "disagree": 0}, "on_each_pair's_order": {"agree": 3, "disagree": 1, "too_close_to_tell": 2}, "mean_difference": -0.39, "mean_absolute_difference_as_percent_of_the_mean_size": 4.9, "mean_absolute_difference_in_changes_between_members_as_percent_of_their_mean_size": 69.7}, "CCSD(T) against ωB97M-V": {"on_each_member's_sign": {"agree": 4, "disagree": 0}, "on_each_pair's_order": {"agree": 3, "disagree": 1, "too_close_to_tell": 2}, "mean_difference": -0.265, "mean_absolute_difference_as_percent_of_the_mean_size": 3.3, "mean_absolute_difference_in_changes_between_members_as_percent_of_their_mean_size": 40.1}}}, {"quantity": "the adiabatic electron affinity, in eV", "methods_and_checks": ["Single points in PySCF, in a triple-zeta basis with diffuse functions (quadruple zeta for CCSD(T)), on ωB97X-D3(BJ) structures, with a shared spin–orbit shift and, unless the value is vertical, zero-point energy. A member may never have been made. Each ion has the lowest form that any start reached. Other isomers weren't searched for, and may lie lower. The check that follows covers only the members that are marked as within it. On 36 measured adiabatic electron affinities of transition metals' compounds (mostly oxides and carbonyls, with only two halides), ωB97M-V is off by a mean of 0.20 eV (9.8%), which passes the limit of 12% that was set beforehand, as do its trends."], "members": [{"member": "V(SH)", "ωB97M-V": 1.02, "PBE0-D3(BJ)": 0.77, "r²SCAN-D4": 0.7, "B2GP-PLYP-D3(BJ)": 1.05, "CCSD(T)": 1.12}, {"member": "V(SH)2", "ωB97M-V": 1.59, "PBE0-D3(BJ)": 1.71, "r²SCAN-D4": 1.67, "B2GP-PLYP-D3(BJ)": 1.62, "CCSD(T)": 1.58}, {"member": "V(SH)3", "ωB97M-V": 2.6, "PBE0-D3(BJ)": 2.4, "r²SCAN-D4": 2.14, "B2GP-PLYP-D3(BJ)": 2.37, "CCSD(T)": 2.37}, {"member": "V(SH)4", "note": "ωB97M-V is 0.50 eV from CCSD(T) for this value, so the main value is unsure. CCSD(T) is unsure, since its triples move it by 0.84 eV for this value.", "ωB97M-V": 3.22, "PBE0-D3(BJ)": 2.93, "r²SCAN-D4": 2.57, "B2GP-PLYP-D3(BJ)": 2.47, "CCSD(T)": 2.72}], "agreement": {"margin": 0.05, "all methods": {"on_each_member's_sign": {"agree": 4, "disagree": 0}, "on_each_pair's_order": {"agree": 6, "disagree": 0}}, "PBE0-D3(BJ) against ωB97M-V": {"on_each_member's_sign": {"agree": 4, "disagree": 0}, "on_each_pair's_order": {"agree": 6, "disagree": 0}, "mean_difference": -0.155, "mean_absolute_difference_as_percent_of_the_mean_size": 10.2, "mean_absolute_difference_in_changes_between_members_as_percent_of_their_mean_size": 16.8}, "r²SCAN-D4 against ωB97M-V": {"on_each_member's_sign": {"agree": 4, "disagree": 0}, "on_each_pair's_order": {"agree": 6, "disagree": 0}, "mean_difference": -0.338, "mean_absolute_difference_as_percent_of_the_mean_size": 17.9, "mean_absolute_difference_in_changes_between_members_as_percent_of_their_mean_size": 30.6}, "B2GP-PLYP-D3(BJ) against ωB97M-V": {"on_each_member's_sign": {"agree": 4, "disagree": 0}, "on_each_pair's_order": {"agree": 6, "disagree": 0}, "mean_difference": -0.23, "mean_absolute_difference_as_percent_of_the_mean_size": 12.3, "mean_absolute_difference_in_changes_between_members_as_percent_of_their_mean_size": 34.2}, "CCSD(T) against ωB97M-V": {"on_each_member's_sign": {"agree": 4, "disagree": 0}, "on_each_pair's_order": {"agree": 6, "disagree": 0}, "mean_difference": -0.16, "mean_absolute_difference_as_percent_of_the_mean_size": 10.0, "mean_absolute_difference_in_changes_between_members_as_percent_of_their_mean_size": 26.5}}}, {"quantity": "the peak of the total cross section for ionisation by electrons, in Å²", "methods_and_checks": ["The binary-encounter-Bethe (BEB) model, on PySCF's Hartree–Fock orbitals with its threshold moved to DFT's ionisation energy, or on G₀W₀'s levels from ωB97X-D3(BJ). Both have core potentials beyond Ne. On 1 measured peak cross section of a transition metal's compound, BEB on Hartree–Fock's levels is off by 0.30 Å² (2.0%), but that is too few to judge."], "members": [{"member": "V(SH)", "note": "Hartree–Fock's electronic state is only partly like DFT's, so the sum on its levels is rougher than usual.", "BEB on Hartree–Fock's levels": 8.45, "BEB on G₀W₀'s levels": 9.93}, {"member": "V(SH)2", "BEB on Hartree–Fock's levels": 11.9, "BEB on G₀W₀'s levels": 12.9}, {"member": "V(SH)3", "BEB on Hartree–Fock's levels": 15.1, "BEB on G₀W₀'s levels": 16.6}, {"member": "V(SH)4", "BEB on Hartree–Fock's levels": 18.4, "BEB on G₀W₀'s levels": 20.8}], "agreement": {"BEB on G₀W₀'s levels against BEB on Hartree–Fock's levels": {"on_each_member's_sign": {"agree": 4, "disagree": 0}, "on_each_pair's_order": {"agree": 6, "disagree": 0}, "mean_difference": 1.6, "mean_absolute_difference_as_percent_of_the_mean_size": 11.8, "mean_absolute_difference_in_changes_between_members_as_percent_of_their_mean_size": 12.8}}}, {"quantity": "the mean static electronic polarisability, in Å³", "methods_and_checks": ["ωB97M-V without its VV10 term, in PySCF, with all electrons in x2c-TZVPPall and diffuse functions. The polarisability is the electronic part alone, from the dipole in small static fields. The check that follows covers only the members that are marked as within it. On 16 measured polarisabilities (of hydrides, halides, three metallocenes and OsO4), ωB97M-V is off by a mean of 0.31 Å³ (3.6%), which passes the limit of 6% that was set beforehand, as do its trends."], "members": [{"member": "V(SH)", "ωB97M-V": 13.4}, {"member": "V(SH)2", "ωB97M-V": 12.1}, {"member": "V(SH)3", "ωB97M-V": 15.9}, {"member": "V(SH)4", "ωB97M-V": 19.5}]}]}